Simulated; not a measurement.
{"material": "Al₀.₁₈₇₅Ga₀.₈₁₂₅N/AlN on AlN(0001)", "family": "junctions of wurtzite nitrides and oxides", "design": {"substrate": "AlN", "face": "0001", "first": "Al0.1875Ga0.8125N", "second": "AlN"}, "junction": "Al₀.₁₈₇₅Ga₀.₈₁₂₅N/AlN on AlN(0001)", "substrate": "AlN", "face": "0001", "method": "VASP. Each layer is strained to the substrate's lattice and relaxed in r²SCAN+rVV10. Its band edges are HSE06's, plus the shift that spin–orbit coupling gives the valence edge in r²SCAN. A superlattice of the two, relaxed in r²SCAN, lines them up. An alloy's conduction edge is the centre of its lowest unfolded valley.", "check_against_measurements": {"summary": "Against ten measured wurtzite junctions, all with GaN or ZnO as one side, changes in the barrier for holes were worse than predicting none. That comes from ScAlN on GaN, which missed a second-hand value (Jin et al., 2020, as quoted by Lonergan et al., 2026) by 0.79 eV. Our DFT code gives the same barrier within 0.01, and the cause is unchecked. Scandium was left out of these rules after that was seen. The other nine missed by 0.07 on average, where their measured barriers average only 0.11 and none is over 0.25, so they miss the bar too. Of four barriers for electrons, two came out at about half the measured value, and one at over twice it. Larger barriers are unchecked, and the gaps weren't scored.", "properties": {"barrier for electrons": {"bar": "missed, with only four measured junctions against the six needed, which were 0.18 eV off on barriers that average 0.33", "least_change_taken_as_resolved": "0.35 eV"}, "barrier for holes": {"bar": "missed, with an error in a change of 0.25 eV, or 0.09 without one junction with scandium, where predicting no change has 0.17 and the bar is half of that", "least_change_taken_as_resolved": "0.35 eV"}}, "failed": {"barrier for holes, counting one junction with scandium, which was then left out of the family": "an error in a change of 0.25 eV, against a bar of 0.09 and 0.17 for predicting no change"}}, "limits": "The atoms are at rest and the interfaces abrupt. Each layer is taken as coherent and uniform, whether or not it could be grown so. This method's gaps are mostly too small, by up to about 0.3 eV in cubic III–V compounds, 0.5 in cubic II–VI ones and 0.9 in ZnO, so it can close a narrow gap that is really open. On this polar face the layers' polarisation gives them fields. The barriers are the steps at the interfaces, without those. An alloy's small cell can split its top valence bands without any strain, which lifts its valence edge. The small cell also mixes the valleys, so the conduction edge can lie 0.3 eV above the cell's lowest level, and is then uncertain by about 0.1. The line-up is the mean over two cuts of the alloy's cell, of which the first is shown.", "definition": "A barrier is the step in energy that a carrier meets in passing from the first layer into the second, as the mean of the superlattice's two interfaces. For electrons it is the second layer's conduction edge less the first's, and for holes the first layer's valence edge less the second's.", "barriers_eV": {"HSE06": {"electrons": 1.219, "holes": 0.724}, "HSE06 with spin–orbit coupling": {"electrons": 1.219, "holes": 0.724}}, "alignment_as_calculated": "of type I, with both carriers in the first layer", "fields_along_0001_in_the_superlattices_layers_MV_per_cm": [-4.7, 5.1], "first_layer": {"material": "Al0.1875Ga0.8125N", "cell": "one special quasirandom structure of 32 atoms", "unstrained_a_by_Vegards_law_A": 3.167, "mean_strain_in_plane_percent": -2.05, "strain_along_growth_axis_percent": 1.1, "mean_tensile_stress_in_plane_GPa": -9.9, "mean_bond_lengths_A": {"Al–N": 1.876, "Ga–N": 1.926}, "band_gap_eV": {"HSE06": 3.694, "HSE06 with spin–orbit coupling": 3.693}, "HSE06_valleys_above_conduction_edge_eV": {"Γ": [0.0], "U": [1.72, 1.75, 1.72], "K": [2.28], "M": [2.92, 2.97, 2.92]}, "r2SCAN_splitting_of_top_two_valence_bands_by_strain_and_the_cells_low_symmetry_eV": 0.01, "structure_before_relaxing": {"cell_A": [[6.204, 0.0, 0.0], [-3.102, 5.373, 0.0], [0.0, 0.0, 10.413]], "symbols": ["Al", "N", "Ga", "N", "Ga", "N", "Ga", "N", "Ga", "N", "Ga", "N", "Ga", "N", "Ga", "N", "Al", "N", "Ga", "N", "Ga", "N", "Ga", "N", "Ga", "N", "Al", "N", "Ga", "N", "Ga", "N"], "positions_A": [[-0.0, 1.791, 1.302], [-0.0, 1.791, 3.254], [1.551, 0.895, 3.905], [1.551, 0.895, 0.651], [-0.0, 1.791, 6.508], [-0.0, 1.791, 8.46], [1.551, 0.895, 9.111], [1.551, 0.895, 5.857], [-1.551, 4.477, 1.302], [-1.551, 4.477, 3.254], [-0.0, 3.582, 3.905], [-0.0, 3.582, 0.651], [-1.551, 4.477, 6.508], [-1.551, 4.477, 8.46], [-0.0, 3.582, 9.111], [-0.0, 3.582, 5.857], [3.102, 1.791, 1.302], [3.102, 1.791, 3.254], [4.653, 0.895, 3.905], [4.653, 0.895, 0.651], [3.102, 1.791, 6.508], [3.102, 1.791, 8.46], [4.653, 0.895, 9.111], [4.653, 0.895, 5.857], [1.551, 4.477, 1.302], [1.551, 4.477, 3.254], [3.102, 3.582, 3.905], [3.102, 3.582, 0.651], [1.551, 4.477, 6.508], [1.551, 4.477, 8.46], [3.102, 3.582, 9.111], [3.102, 3.582, 5.857]]}, "structure_after_relaxing": {"cell_A": [[6.204, 0.0, 0.0], [-3.102, 5.373, 0.0], [0.0, 0.0, 10.397]], "symbols": ["Al", "N", "Ga", "N", "Ga", "N", "Ga", "N", "Ga", "N", "Ga", "N", "Ga", "N", "Ga", "N", "Al", "N", "Ga", "N", "Ga", "N", "Ga", "N", "Ga", "N", "Al", "N", "Ga", "N", "Ga", "N"], "positions_A": [[-0.0, 1.789, 1.3], [-0.0, 1.792, 3.18], [1.552, 0.903, 3.887], [1.554, 0.933, 0.688], [0.0, 1.788, 6.511], [-0.0, 1.788, 8.449], [1.553, 0.898, 9.13], [1.551, 0.898, 5.828], [-1.553, 4.476, 1.319], [-1.584, 4.458, 3.262], [-0.0, 3.575, 3.899], [0.0, 3.545, 0.663], [-1.558, 4.475, 6.495], [-1.553, 4.481, 8.443], [-0.0, 3.583, 9.116], [0.0, 3.579, 5.839], [3.102, 1.792, 1.312], [3.102, 1.831, 3.203], [4.652, 0.903, 3.887], [4.65, 0.933, 0.688], [3.102, 1.796, 6.498], [3.102, 1.791, 8.438], [4.651, 0.898, 9.13], [4.653, 0.898, 5.828], [1.553, 4.476, 1.319], [1.585, 4.458, 3.262], [3.102, 3.574, 3.89], [3.102, 3.542, 0.659], [1.558, 4.475, 6.495], [1.553, 4.481, 8.443], [3.102, 3.58, 9.119], [3.102, 3.579, 5.778]]}}, "second_layer": {"material": "AlN", "cell": "four atoms", "unstrained_a_by_Vegards_law_A": 3.102, "mean_strain_in_plane_percent": 0.0, "strain_along_growth_axis_percent": 0.0, "mean_tensile_stress_in_plane_GPa": 0.0, "mean_bond_lengths_A": {"Al–N": 1.888}, "band_gap_eV": {"HSE06": 5.637, "HSE06 with spin–orbit coupling": 5.636}, "HSE06_valleys_above_conduction_edge_eV": {"Γ": [-0.0], "U": [0.67, 0.67, 0.67], "K": [0.71], "M": [1.55, 1.55, 1.55]}, "r2SCAN_splitting_of_top_two_valence_bands_eV": 0.223, "structure_before_relaxing": {"cell_A": [[3.102, 0.0, 0.0], [-1.551, 2.686, 0.0], [0.0, 0.0, 4.97]], "symbols": ["Al", "N", "Al", "N"], "positions_A": [[-0.0, 1.791, 1.242], [-0.0, 1.791, 3.106], [1.551, 0.895, 3.728], [1.551, 0.895, 0.621]]}, "structure_after_relaxing": {"cell_A": [[3.102, 0.0, 0.0], [-1.551, 2.686, 0.0], [0.0, 0.0, 4.97]], "symbols": ["Al", "N", "Al", "N"], "positions_A": [[0.0, 1.791, 1.226], [-0.0, 1.791, 3.123], [1.551, 0.895, 3.711], [1.551, 0.895, 0.638]]}}, "superlattice_before_relaxing": {"cell_A": [[6.204, 0.0, 0.0], [-3.102, 5.373, 0.0], [0.0, 0.0, 30.506]], "symbols": ["Al", "N", "Ga", "N", "Ga", "N", "Ga", "N", "Ga", "N", "Ga", "N", "Ga", "N", "Ga", "N", "Al", "N", "Ga", "N", "Ga", "N", "Ga", "N", "Ga", "N", "Al", "N", "Ga", "N", "Ga", "N", "Al", "N", "Ga", "N", "Ga", "N", "Ga", "N", "Al", "N", "Ga", "N", "Ga", "N", "Al", "N", "Al", "N", "Al", "N", "Al", "N", "Al", "N", "Al", "N", "Al", "N", "Al", "N", "Al", "N", "Al", "N", "Al", "N", "Al", "N", "Al", "N", "Al", "N", "Al", "N", "Al", "N", "Al", "N", "Al", "N", "Al", "N", "Al", "N", "Al", "N", "Al", "N", "Al", "N", "Al", "N", "Al", "N"], "positions_A": [[-0.0, 1.789, 1.3], [-0.0, 1.792, 3.18], [1.552, 0.903, 3.887], [1.554, 0.933, 0.688], [0.0, 1.788, 6.511], [-0.0, 1.788, 8.449], [1.553, 0.898, 9.13], [1.551, 0.898, 5.828], [-1.553, 4.476, 1.319], [-1.584, 4.458, 3.262], [-0.0, 3.575, 3.899], [0.0, 3.545, 0.663], [-1.558, 4.475, 6.495], [-1.553, 4.481, 8.443], [-0.0, 3.583, 9.116], [0.0, 3.579, 5.839], [3.102, 1.792, 1.312], [3.102, 1.831, 3.203], [4.652, 0.903, 3.887], [4.65, 0.933, 0.688], [3.102, 1.796, 6.498], [3.102, 1.791, 8.438], [4.651, 0.898, 9.13], [4.653, 0.898, 5.828], [1.553, 4.476, 1.319], [1.585, 4.458, 3.262], [3.102, 3.574, 3.89], [3.102, 3.542, 0.659], [1.558, 4.475, 6.495], [1.553, 4.481, 8.443], [3.102, 3.58, 9.119], [3.102, 3.579, 5.778], [-0.0, 1.789, 11.697], [-0.0, 1.792, 13.578], [1.552, 0.903, 14.284], [1.554, 0.933, 11.086], [-1.553, 4.476, 11.717], [-1.584, 4.458, 13.659], [-0.0, 3.575, 14.297], [0.0, 3.545, 11.061], [3.102, 1.792, 11.71], [3.102, 1.831, 13.6], [4.652, 0.903, 14.284], [4.65, 0.933, 11.086], [1.553, 4.476, 11.717], [1.585, 4.458, 13.659], [3.102, 3.574, 14.287], [3.102, 3.542, 11.056], [-0.0, 1.791, 16.822], [-0.0, 1.791, 18.719], [1.551, 0.895, 19.307], [1.551, 0.895, 16.234], [-0.0, 1.791, 21.792], [-0.0, 1.791, 23.689], [1.551, 0.895, 24.277], [1.551, 0.895, 21.204], [-0.0, 1.791, 26.762], [-0.0, 1.791, 28.659], [1.551, 0.895, 29.247], [1.551, 0.895, 26.174], [-1.551, 4.477, 16.822], [-1.551, 4.477, 18.719], [-0.0, 3.582, 19.307], [-0.0, 3.582, 16.234], [-1.551, 4.477, 21.792], [-1.551, 4.477, 23.689], [-0.0, 3.582, 24.277], [-0.0, 3.582, 21.204], [-1.551, 4.477, 26.762], [-1.551, 4.477, 28.659], [-0.0, 3.582, 29.247], [-0.0, 3.582, 26.174], [3.102, 1.791, 16.822], [3.102, 1.791, 18.719], [4.653, 0.895, 19.307], [4.653, 0.895, 16.234], [3.102, 1.791, 21.792], [3.102, 1.791, 23.689], [4.653, 0.895, 24.277], [4.653, 0.895, 21.204], [3.102, 1.791, 26.762], [3.102, 1.791, 28.659], [4.653, 0.895, 29.247], [4.653, 0.895, 26.174], [1.551, 4.477, 16.822], [1.551, 4.477, 18.719], [3.102, 3.582, 19.307], [3.102, 3.582, 16.234], [1.551, 4.477, 21.792], [1.551, 4.477, 23.689], [3.102, 3.582, 24.277], [3.102, 3.582, 21.204], [1.551, 4.477, 26.762], [1.551, 4.477, 28.659], [3.102, 3.582, 29.247], [3.102, 3.582, 26.174]]}, "superlattice_after_relaxing": {"cell_A": [[6.204, 0.0, 0.0], [-3.102, 5.373, 0.0], [0.0, 0.0, 30.506]], "symbols": ["Al", "N", "Ga", "N", "Ga", "N", "Ga", "N", "Ga", "N", "Ga", "N", "Ga", "N", "Ga", "N", "Al", "N", "Ga", "N", "Ga", "N", "Ga", "N", "Ga", "N", "Al", "N", "Ga", "N", "Ga", "N", "Al", "N", "Ga", "N", "Ga", "N", "Ga", "N", "Al", "N", "Ga", "N", "Ga", "N", "Al", "N", "Al", "N", "Al", "N", "Al", "N", "Al", "N", "Al", "N", "Al", "N", "Al", "N", "Al", "N", "Al", "N", "Al", "N", "Al", "N", "Al", "N", "Al", "N", "Al", "N", "Al", "N", "Al", "N", "Al", "N", "Al", "N", "Al", "N", "Al", "N", "Al", "N", "Al", "N", "Al", "N", "Al", "N"], "positions_A": [[-0.0, 1.789, 1.282], [-0.0, 1.792, 3.171], [1.552, 0.904, 3.867], [1.553, 0.933, 0.668], [-0.0, 1.789, 6.498], [-0.0, 1.788, 8.448], [1.554, 0.898, 9.119], [1.55, 0.899, 5.821], [-1.554, 4.476, 1.304], [-1.585, 4.458, 3.256], [-0.0, 3.575, 3.882], [-0.0, 3.545, 0.648], [-1.559, 4.476, 6.48], [-1.554, 4.48, 8.441], [-0.0, 3.583, 9.107], [-0.0, 3.579, 5.834], [3.102, 1.793, 1.292], [3.102, 1.832, 3.193], [4.652, 0.904, 3.867], [4.651, 0.933, 0.668], [3.102, 1.797, 6.483], [3.102, 1.791, 8.435], [4.65, 0.898, 9.119], [4.654, 0.899, 5.821], [1.554, 4.476, 1.304], [1.585, 4.458, 3.256], [3.102, 3.574, 3.873], [3.102, 3.542, 0.64], [1.559, 4.476, 6.48], [1.553, 4.48, 8.441], [3.102, 3.58, 9.109], [3.102, 3.579, 5.772], [-0.0, 1.789, 11.689], [-0.0, 1.791, 13.579], [1.551, 0.904, 14.281], [1.554, 0.933, 11.087], [-1.553, 4.476, 11.71], [-1.585, 4.458, 13.664], [-0.0, 3.574, 14.292], [-0.0, 3.546, 11.063], [3.102, 1.792, 11.703], [3.102, 1.832, 13.603], [4.653, 0.904, 14.281], [4.65, 0.933, 11.087], [1.553, 4.476, 11.71], [1.585, 4.458, 13.664], [3.102, 3.574, 14.285], [3.102, 3.542, 11.059], [0.0, 1.79, 16.834], [0.0, 1.79, 18.72], [1.552, 0.894, 19.312], [1.55, 0.898, 16.242], [0.0, 1.791, 21.801], [0.0, 1.791, 23.692], [1.551, 0.895, 24.293], [1.552, 0.894, 21.203], [0.0, 1.79, 26.785], [0.0, 1.788, 28.674], [1.552, 0.898, 29.28], [1.55, 0.895, 26.183], [-1.557, 4.474, 16.816], [-1.554, 4.476, 18.709], [0.0, 3.583, 19.31], [0.0, 3.577, 16.249], [-1.551, 4.477, 21.804], [-1.551, 4.477, 23.694], [0.0, 3.582, 24.295], [0.0, 3.583, 21.201], [-1.551, 4.479, 26.787], [-1.551, 4.48, 28.678], [0.0, 3.58, 29.27], [0.0, 3.582, 26.187], [3.102, 1.796, 16.822], [3.102, 1.793, 18.713], [4.652, 0.894, 19.312], [4.654, 0.898, 16.242], [3.102, 1.79, 21.804], [3.102, 1.791, 23.694], [4.653, 0.895, 24.293], [4.652, 0.894, 21.203], [3.102, 1.789, 26.782], [3.102, 1.788, 28.67], [4.652, 0.898, 29.28], [4.654, 0.895, 26.183], [1.557, 4.474, 16.816], [1.554, 4.476, 18.709], [3.102, 3.582, 19.315], [3.102, 3.577, 16.189], [1.551, 4.477, 21.804], [1.551, 4.477, 23.694], [3.102, 3.582, 24.295], [3.102, 3.582, 21.204], [1.551, 4.479, 26.787], [1.551, 4.48, 28.678], [3.102, 3.579, 29.266], [3.102, 3.582, 26.186]]}, "run_times": ["r²SCAN+rVV10 relaxation of a strained layer in VASP, 2 runs (4 to 32 atoms): 98 to 1,366 s each on 16 vCPUs (AMD EPYC, Intel Xeon).", "r²SCAN and HSE06 levels of a strained layer in VASP, 2 runs (4 to 32 atoms): 66 to 1,935 s each on 16 vCPUs (AMD EPYC, Intel Xeon).", "r²SCAN levels of a strained layer, without and with spin–orbit coupling, in VASP, 2 runs (4 to 32 atoms): 37 to 1,033 s each on 16 vCPUs (AMD EPYC, Intel Xeon).", "r²SCAN relaxation of the superlattice in VASP, 2 runs (96 atoms): 756 to 1,204 s each on 60 vCPUs (Intel Xeon)."]}